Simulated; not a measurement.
{"formula": "CsYBeTe3", "space_group": "Cmcm", "property": "relaxed structure and formation energy", "method": {"name": "r²SCAN+rVV10", "program": "dft"}, "notes": ["A learned potential took the relaxation's first steps, and DFT finished it. No distortion of lower symmetry was looked for, except any that an order of spins or orbitals brings, so the crystal may be unstable against one.", "The values with spin–orbit coupling rest on a further run, with no atom moved. All the others leave it out.", "The hull is built from a list of measured and predicted phases of these elements, in the same method. Most of those were relaxed by a learned potential and then loosely by DFT, which in a few left the potential's cell as it was.", "In our tests the cohesive energies of 22 transition metals missed by 0.4 eV per atom on average, and a compound carries its elements' errors in proportion.", "A label such as Te1 counts that element's sites, in the structure's order.", "The formation energy is relative to bcc Cs, hcp Y (ferromagnetic in r²SCAN+rVV10, unlike the real metal; the moments lower that metal by about 40 meV per Y atom), hcp Be and trigonal Te.", "Our list of phases has no other structure of this formula, so none was compared.", "The gap in r²SCAN+rVV10 is typically 20 to 30% too narrow, by our tests.", "With spin–orbit coupling a gap in r²SCAN+rVV10 is usually too narrow, so it needn't be nearer the real one than the gap without."], "structure": {"cell": {"a": 4.289, "b": 16.771, "c": 11.559}, "sites": [["Cs", "4c", 0, 0.2613, 0.25], ["Y", "4a", 0, 0, 0], ["Be", "4c", 0, 0.5406, 0.25], ["Te", "4c", 0, 0.9483, 0.25], ["Te", "8f", 0, 0.3796, 0.5707]], "relaxed_in": "r²SCAN+rVV10", "before_relaxation": {"source": "a calculated one, made by putting other elements into a structure from the Materials Project or the Crystallography Open Database and relaxing it with the learned potential PET-OMat", "space_group": "Cmcm", "cell": {"a": 4.313, "b": 17.216, "c": 11.671}, "sites": [["Cs", "4c", 0, 0.2592, 0.25], ["Y", "4a", 0, 0, 0], ["Be", "4c", 0, 0.5356, 0.25], ["Te", "4c", 0, 0.947, 0.25], ["Te", "8f", 0, 0.384, 0.5743]]}}, "values": {"formation_energy_eV_per_atom": -1.245, "energy_above_hull_meV_per_atom": 24, "cohesive_energy_eV_per_atom": 4.0, "band_gap_eV": 1.63, "gap_is_direct": false, "least_direct_gap_eV": 1.74, "density_g_per_cm3": 4.9, "volume_Å3_per_atom": 34.64, "magnetic_order": "none", "formation_energy_with_spin_orbit_eV_per_atom": -1.236, "band_gap_with_spin_orbit_eV": 1.44, "least_direct_gap_with_spin_orbit_eV": 1.56, "dimensions_of_bonding": 3, "is_polar": false, "nearest_neighbours_Å": {"Be–Te": 2.47, "Y–Te": 3.02, "Cs–Te": 3.8}, "neighbours": {"Cs": "8 Te (2 at 3.80, 4 at 3.81 and 2 at 4.20 Å)", "Y": "6 Te (2 at 3.02 and 4 at 3.06 Å) [YTe₆ octahedron, angles 86 to 94°]", "Be": "4 Te (2 at 2.47 and 2 at 2.64 Å) [BeTe₄ tetrahedron]", "Te1": "2 Be at 2.64 Å (108° apart), 2 Y at 3.02 Å and 2 Cs at 3.80 Å", "Te2": "1 Be at 2.47 Å, 2 Y at 3.06 Å and 3 Cs (2 at 3.81 and 1 at 4.20 Å)"}, "shortest_distances_of_other_pairs_Å": {"Y–Be": 3.66}, "lowest_mixture_of_other_formulas": [{"formula": "CsYTe2", "space_group": "P6_3/mmc", "share_of_atoms": 0.667, "formation_energy_eV_per_atom": -1.673, "structure_is_by_analogy": true}, {"formula": "BeTe", "space_group": "F-43m", "share_of_atoms": 0.333, "formation_energy_eV_per_atom": -0.461, "structure_is_from": "the Materials Project"}], "energy_above_that_mixture_meV_per_atom": 24}, "notes_on_the_results": {"notes": ["Through its 6 Te, Y shares edges with 2 Y and 4 Be, and corners with 2 Y (Y–Te–Y 147°). Through its 4 Te, Be shares edges with 4 Y, and corners with 2 Be (Be–Te–Be 108°). That count leaves out Cs.", "No moments survive from a start with parallel spins.", "The band gap is indirect, from Γ to the zone-boundary point k = (0, 1, 0). The least direct gap lies at the zone-boundary point k = (0, 1, 0). Here k is in the reciprocal axes of the conventional cell."], "on_the_method": {"known_error": "On compounds with a large volume per atom in our tests, it missed measured formation enthalpies by 0.06 eV per atom and volumes by 1.7% on average. Its competing phases and elements may have used any of our builds. Put on one zero, their energies agreed within 0.13 meV per atom in nine of ten, but about one magnetic run in fifty ended in another state."}}, "run_times": {"relaxation_and_ground_state": ["The learned potential PET-MAD, first guess at the structure, which DFT may not use (12 atoms): 22 s on 4 vCPUs (AMD EPYC).", "r²SCAN+rVV10 single point, 3 runs (12 atoms): from 9 s (20 k-points) to 35 s (120 k-points) on 4 vCPUs, summing to 54 s.", "r²SCAN+rVV10 relaxation (12 atoms, 24 k-points, 7 steps): 14 s on 4 vCPUs (AMD EPYC).", "r²SCAN+rVV10 single point with band energies, 2 runs (12 atoms, 24 k-points): 23 s (bands at 8 k-points) and 29 s (bands at 49 k-points) on 4 vCPUs (Intel Xeon).", "r²SCAN+rVV10+SOC single point with band energies (12 atoms, 20 k-points, bands at 9 k-points): 38 s on 4 vCPUs (Intel Xeon Platinum 8488C).", "r²SCAN+rVV10+SOC single point with band energies (12 atoms, 20 k-points, with a search for the band edges over many further k-points): 12 s on 16 vCPUs (AMD EPYC).", "Together these used 15 vCPU-minutes."]}}